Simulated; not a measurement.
{"formula": "SrSnS2", "space_group": "P4/mmm", "property": "orbital make-up of the electronic states", "method": {"name": "r²SCAN+rVV10, with Löwdin's projections of the states", "program": "our DFT code", "known_error": "In our tests on 61 crystals, our DFT code and VASP agreed within 0.05 eV on a centre and 1 point on a share nine times in ten, but another choice of orbitals often changes a share by 10 to 60% of itself, and typically moves a centre by 0.1 eV, or by 0.3 for an early metal's d and 0.7 for a metal's p."}, "notes": ["Our DFT code projects the states on free atoms' orbitals, made orthogonal by Löwdin's method, and our own script averages over energy, so counts and shares are approximate.", "A shell's centre is the mean energy of the middle 80% of its filled states, over all its element's atoms, and its marks are the means around their 10% and 90% points. Its count includes its share of the bonds, so a formally empty shell has one too.", "Energies are from the valence-band top, and states are counted down to −17 eV. A shell may have gaps between its marks, so its centre is a mean and needn't be a level. Weight in a distant band can pull a mark far out, and the centre too.", "The shares of the highest filled and the lowest empty state are means over any states that are degenerate with them. Those within 0.3 eV can differ, since a flatter band nearby can outweigh that state.", "The rest of the states lies in shells that aren't named, such as most elements' outer s, or in no orbital, as between the atoms. Most metals' empty p shells aren't projected on, so their neighbours' counts and shares take in part of that weight.", "The empty d shell of Sr is projected on for the shares, and not for the counts.", "The d shell of Sr is wide enough to take in part of the neighbours' states, so its weight in the filled states can be too high.", "These states are calculated without spin–orbit coupling, which would split Sn 5p, and could mix or swap the make-up of the band edges."], "caution": "Some of these results are doubtful; see the notes after them.", "structure": {"cell": {"a": 4.177, "c": 5.902}, "sites": [["Sr", "1a", 0, 0, 0], ["Sn", "1d", 0.5, 0.5, 0.5], ["S", "1b", 0, 0, 0.5], ["S", "1c", 0.5, 0.5, 0]], "relaxed_in": "r²SCAN+rVV10", "starting_structure": "a calculated one from the Open Quantum Materials Database"}, "values": {"filled_shells": {"Sn 5s": {"electrons_per_atom": 1.9, "centre_eV": -6.45, "lower_mark_eV": -9.4, "upper_mark_eV": -1.5}, "Sn 5p": {"electrons_per_atom": 1.7, "centre_eV": null, "lower_mark_eV": null, "upper_mark_eV": -2.0}, "S 3p": {"electrons_per_atom": 5.0, "centre_eV": -3.45, "lower_mark_eV": -5.4, "upper_mark_eV": -2.2}}, "shares_within_0.3_eV_of_the_valence_band_top_percent": {"Sn 5p": 30, "Sn 5s": 29, "S 3p": 28, "Sr 4d": 6, "the rest": 8}, "shares_within_0.3_eV_of_the_conduction_band_bottom_percent": {"Sn 5p": 65, "S 3p": 10, "Sn 5s": 7, "Sr 4d": 1, "the rest": 17}, "shares_of_the_highest_filled_state_percent": {"Sn 5s": 46, "S 3p": 45, "Sr 4d": 9}, "shares_of_the_lowest_empty_state_percent": {"Sn 5p": 79, "the rest": 21}}, "ground_state": {"method": "r²SCAN+rVV10", "program": "our DFT code", "energy_above_hull_meV_per_atom": 51, "magnetic_order": "none"}, "notes_on_the_results": {"notes": ["Part of Sn 5p lies far down, among the s bands, which pull its lower mark down to −12.6 eV, and can pull its centre too, which comes out at −4.93 eV, so neither is given as a value.", "At the valence-band top the band is so light that few k-points lie near it, so the shares within 0.3 eV of it may be off by 10 points.", "The remaining notes are on the crystal's structure and ground state.", "The crystal lies 51 meV per atom above another structure of this formula, one built by analogy with a form of BaSnS₂, in space group P2_1/c.", "In r²SCAN+rVV10, a gap as narrow as this crystal's is often half the real one, or less."]}, "run_times": {"this_property": ["Our DFT code, r²SCAN+rVV10 single point with density of states, 2 runs (4 atoms, 245 k-points, 1,690-point k-mesh for the density of states): 13 to 14 s each on 4 vCPUs (AMD EPYC).", "Of these, the runs added for the analysis of the shells (methods run: r²SCAN+rVV10) used 52 vCPU-seconds.", "Of these, the runs added for the analysis of the band edges (methods run: r²SCAN+rVV10) used 56 vCPU-seconds.", "A calculation may also rest on runs that weren't added for it."]}}